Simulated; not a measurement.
{"formula": "AgPaS3", "space_group": "Pmc2_1", "property": "orbital make-up of the electronic states", "method": {"name": "r²SCAN, with Löwdin's projections of the states", "program": "our DFT code", "known_error": "In our tests on 61 crystals, our DFT code and VASP agreed within 0.05 eV on a centre and 1 point on a share nine times in ten, but another choice of orbitals often changes a share by 10 to 60% of itself, and typically moves a centre by 0.1 eV, or by 0.3 for an early metal's d and 0.7 for a metal's p."}, "notes": ["Our DFT code projects the states on free atoms' orbitals, made orthogonal by Löwdin's method, and our own script averages over energy, so counts and shares are approximate.", "A shell's centre is the mean energy of the middle 80% of its filled states, over all its element's atoms, and its marks are the means around their 10% and 90% points. Its count includes its share of the bonds, so a formally empty shell has one too.", "Energies are from the Fermi level, and states are counted down to −12 eV, or −17 for Pa 6d and S 3p. A shell may have gaps between its marks, so its centre is a mean and needn't be a level. Weight in a distant band can pull a mark far out, and the centre too.", "In reality the 5f states of Pa are much changed by spin–orbit coupling and by correlation, which are left out, so their figures are only a rough guide.", "Densities of states are of both spins, and are converged to about 5%, except beside narrow peaks and in dips. Those at the Fermi level are averaged over about 0.1 eV, so beside a steep edge they take in its tail.", "The rest of the states lies in shells that aren't named, such as most elements' outer s, or in no orbital, as between the atoms. Most metals' empty p shells aren't projected on, so their neighbours' counts and shares take in part of that weight.", "The d shell of Pa is wide enough to take in part of the neighbours' states, so its weight in the filled states and at the Fermi level can be too high.", "The remaining notes are on the crystal's structure and ground state.", "Few compounds of Pa have been made, so a missing competing phase is likelier than usual.", "r²SCAN puts Cu's and Ag's filled d levels too high, so such a compound's gap is typically 0.6 to 1.1 eV too narrow, and can close."], "values": {"filled_shells": {"Ag 4d": {"electrons_per_atom": 9.8, "centre_eV": -3.63, "lower_mark_eV": -4.8, "upper_mark_eV": -1.7}, "Pa 6d": {"electrons_per_atom": 2.7, "centre_eV": null, "lower_mark_eV": null, "upper_mark_eV": -1.8}, "Pa 5f": {"electrons_per_atom": 1.7, "centre_eV": -2.01, "lower_mark_eV": -4.2, "upper_mark_eV": -0.6}, "S 3p": {"electrons_per_atom": 4.4, "centre_eV": -3.25, "lower_mark_eV": -5.3, "upper_mark_eV": -1.0}}, "states_at_the_fermi_level_per_eV_per_atom": 0.036, "mean_states_per_eV_per_atom_in_ranges_from_the_fermi_level": {"−1.5 to 0 eV": 0.53, "−0.3 to 0 eV": 0.086, "0 to 0.3 eV": 0.1, "0 to 1.5 eV": 1.61}, "shares_at_the_fermi_level_percent": {"S 3p": 42, "Pa 5f": 35, "Pa 6d": 10, "Ag 4d": 8, "the rest": 4}, "states_at_the_fermi_level_per_eV_per_atom_of_its_element": {"Ag 4d": 0.015, "Pa 6d": 0.018, "Pa 5f": 0.064, "S 3p": 0.025}}, "structure": {"cell": {"a": 3.928, "b": 8.344, "c": 6.695}, "sites": [["Ag", "2a", 0, 0.1366, 0], ["Pa", "2b", 0.5, 0.3716, 0.4449], ["S", "2a", 0, 0.1514, 0.3865], ["S", "2a", 0, 0.4663, 0.1406], ["S", "2b", 0.5, 0.2691, 0.808]], "relaxed_in": "r²SCAN", "starting_structure": "a calculated one from the Alexandria database"}, "ground_state": {"method": "r²SCAN", "program": "our DFT code", "energy_above_hull_meV_per_atom": 103, "magnetic_order": "none"}, "notes_on_the_results": {"notes": ["Part of Pa 6d lies far down, among the s bands, which pull its lower mark down to −13.1 eV, and can pull its centre too, which comes out at −5.47 eV, so neither is given as a value.", "Within 1.5 eV of the Fermi level the density of states, per eV and atom and averaged over about 0.1 eV, is highest (3.21) at +1.10 eV. It stays above half of that from +0.58 to +1.38 eV. Within 1.5 eV of the Fermi level it is lowest (0.033) at +0.05 eV.", "The remaining notes are on the crystal's structure and ground state.", "The crystal lies 103 meV per atom above another structure of this formula, one from our own calculations in space group Cmcm."]}, "run_times": {"this_property": ["Our DFT code, r²SCAN single point with density of states (10 atoms, 270 k-points, 1,360-point k-mesh for the density of states): 32 s on 16 vCPUs (AMD EPYC)."]}}